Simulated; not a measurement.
{"formula": "AlAs", "crystal": "AlAs", "space_group": "F-43m", "property": "how much a point defect lowers the lattice thermal conductivity", "of": {"defect": "V on Al's site", "site": "4a (0, 0, 0)", "charge": 0, "unpaired_electrons": 2, "guest's_distance_from_that_site_in_r²SCAN_Å": 0.01, "masses_amu": {"V": 50.9, "Al": 27.0}, "1e20_per_cm3_as_percent_of_the_atoms": 0.23}, "series": ["Defects on Al's site in AlAs, at a charge of 0, as scatterers of heat", "V on Al's site in AlAs, at each charge, as a scatterer of heat", "V on Al's site in different crystals, at a charge of 0, as a scatterer of heat"], "method": {"programs": "VASP 6.6.1 for the forces, phono3py 4.13 for three-phonon scattering and the Boltzmann equation, FourPhonon 1.3 for four-phonon scattering, and our own scripts for the sum over the three lowest branches, isotope scattering (by Tamura's formula), relaxations, force constants and T-matrix", "steps": ["The defect's spin and starting structure were taken from a separate search of ours in VASP, among several structures. By that search's energies in r²SCAN, set against HSE06's band edges, this is its stable charge for Fermi levels from 0.14 to 1.84 eV above the valence-band top, in a gap of 2.09 eV.", "It was relaxed in r²SCAN in supercells of 64 and 216 sites, and from r²SCAN's structure in HSE06 and in PBEsol in 64, each at that method's own lattice constants, with its spin held. Since one k-point can distort a defect in the small supercell, r²SCAN relaxed it there with 4 symmetric ones, and the force that one alone then leaves was taken out of the other two methods' relaxations. Its distances and stretching constants are given for the large supercell in r²SCAN, and for the small one in the other two. ", "In each of those, force constants were calculated for the guest and its first neighbours, and for any far-moved or spin-bearing atoms and their neighbours, by moves of ±0.02 Å, with symmetry used for equivalent atoms. In r²SCAN's small supercell that was done for the nearest 17 atoms, out to about the second neighbours, and every method takes the outer ones' part from there. HSE06 and PBEsol take the change from the small supercell to the large one from r²SCAN. Further out, to about 11 Å, the change in the force constants comes from the defect's strain and the pure crystal's third-order constants.", "Each phonon's rate of scattering is the T-matrix's, which holds to all orders for one defect in an endless crystal (after Mingo and others, 2010). It's averaged over the defect's orientations, multiplied by the concentration, and added to the phonon's other rates. A rate that is given for a frequency is a weighted mean over the phonons within about 12% of it, each scaled to it as the fourth power (or within about 20% and as the square, for the pure crystal's). So near a sharp resonance it can be far from the rate at that very frequency. Mass and bonds interfere, so their separate parts don't add up to the whole. A resonance here is a frequency at which one scattering channel's phase shift rises through an odd multiple of π/2, where that channel scatters as strongly as it can. It may be sharp or very broad, and is counted only if the shift goes on by at least 0.1π before it falls back. The shifts are found with the crystal's spectrum smoothed over about 0.2% of its highest frequency, so a resonance that needs a sharper feature of that spectrum, such as a flat band's edge, isn't counted. In 200 tests on coarser grids of frequencies and wavevectors, 96% gave the same result within 3%. In the others the lowest resonance moved by up to 60%, or was found on only one grid.", "The pure crystal was relaxed in each method, at 0 K and with no thermal expansion. HSE06's was relaxed in r²SCAN with the hybrid's change in the forces and stress added, as found in a supercell of 64 atoms.", "Its harmonic force constants come from moving each atom by ±0.02 Å, in r²SCAN in a supercell of 216 atoms. HSE06's and PBEsol's are those, plus the method's own difference from r²SCAN in 64 atoms. Each supercell has one k-point, away from Γ, and a cutoff of 420 eV. The dipoles' long-range part has VASP's Born charges in PBEsol, and the electronic permittivity in r²SCAN from our DFT code. It's multiplied by 0.99 in HSE06 and 0.89 in PBEsol, as fitted to their distant force constants.", "Its third- and fourth-order constants were fitted to the forces in small, randomly shaken supercells, in r²SCAN and in PBEsol. HSE06 has no fit of its own. It takes r²SCAN's, with the third order multiplied by 1.01, the ratio of the two methods' cubic forces in one shaken supercell.", "The conductivity is the lattice's alone, with three-phonon, four-phonon and natural isotope scattering, and is a mean over directions unless one is named. Relaxation times were summed over a mesh of 29,791 wavevectors, except in the three lowest branches, which our own script summed over 6,000 distinct ones that crowd towards Γ. There the three- and four-phonon rates are interpolated, with the three-phonon ones near Γ calculated on meshes two and four times as fine. For longer waves than were calculated, both are taken to fall as the square of the frequency. What the full solution of the Boltzmann equation adds to the relaxation times' result was taken from a mesh of 9,261 wavevectors, and the tunnelling between branches was added."], "known_error": "This method missed our pass mark against measurements at 300 K. For 11 impurities that give few free carriers, r²SCAN's added thermal resistivity is typically off by a factor of 1.6, either way, where the mark was 1.5. The worst three are off by 2.5 to 3, and the conductivity itself typically by 22%. Of 21 pairs of their samples that differ clearly, 15 are in the right order. A twelfth impurity gave no result. The change in the force constants is cut off beyond the nearest atoms, in every method alike. Against r²SCAN's own forces for a frozen sound wave, on ten dopants, that put the bonds' part of the scattering off by about 10% in the middle of the acoustic band, and by a typical factor of 1.5 (2.7 at worst) at the lowest frequencies tested, either way. Against published calculations of 12 defects, r²SCAN's added resistivity is within 40% for nine. For three shallow dopants it's about two to four times smaller than theirs, which we haven't explained."}, "results": {"r²SCAN": {"mean_conductivity_at_300_K_W_per_m_K": {"pure": 99.9, "1e17 per cm³": 99.8, "1e18 per cm³": 98.8, "1e19 per cm³": 90.2, "1e20 per cm³": 56.9, "1e21 per cm³": 23.3}, "defects_per_cm3_that_lower_it_by": {"a tenth": 1e+19, "half": 1.5e+20}, "with_1e20_defects_per_cm3": {"fall_at_300_K_percent": 43, "added_thermal_resistivity_at_300_K_m_K_per_kW": 7.6, "conductivity_at_300_K_with_part_of_the_scattering_W_per_m_K": {"the change of mass alone": 80.6, "the change of the bonds alone": 64.8}, "other_conductivities_W_per_m_K": {"at 200 K": {"pure": 173, "with_defects": 81.5}, "at 400 K": {"pure": 68.4, "with_defects": 44.0}, "at 600 K": {"pure": 39.9, "with_defects": 29.8}, "with boundaries that limit free paths to 20 nm, at 300 K": {"pure": 9.52, "with_defects": 8.14}, "with boundaries that limit free paths to 100 nm, at 300 K": {"pure": 27.6, "with_defects": 19.4}, "with boundaries that limit free paths to 1000 nm, at 300 K": {"pure": 68.7, "with_defects": 39.0}}, "below_which_half_of_the_heat_is_carried_by_relaxation_times_at_300_K": {"frequency_THz": {"pure": 2.5}, "free_path_nm": {"pure": 350}}, "mean_scattering_rates_of_phonons_at_300_K_per_ns": {"0.5 THz": {"by_the_defects": 0.012, "by_their_mass_alone": 0.0016, "by_their_bonds_alone": 0.01, "in_the_pure_crystal": 1.0}, "1 THz": {"by_the_defects": 0.21, "by_their_mass_alone": 0.03, "by_their_bonds_alone": 0.18, "in_the_pure_crystal": 3.3}, "1.5 THz": {"by_the_defects": 1.3, "by_their_mass_alone": 0.2, "by_their_bonds_alone": 1.1, "in_the_pure_crystal": 4.8}, "2 THz": {"by_the_defects": 6.5, "by_their_mass_alone": 1.1, "by_their_bonds_alone": 4.4, "in_the_pure_crystal": 7.1}, "3 THz": {"by_the_defects": 42, "by_their_mass_alone": 8.9, "by_their_bonds_alone": 25, "in_the_pure_crystal": 18}, "4 THz": {"by_the_defects": 27, "by_their_mass_alone": 5.7, "by_their_bonds_alone": 19, "in_the_pure_crystal": 54}}}, "lowest_resonance": "none up to 4.5 THz, below which over 90% of the pure crystal's heat is carried", "the_guest's_neighbours": [{"to": "4 As", "distance_Å": 2.48, "stretching_constant_eV_per_Å2": 6.7}], "Al's_neighbours_in_the_pure_crystal": [{"to": "4 As", "distance_Å": 2.46, "stretching_constant_eV_per_Å2": 5.8}], "principal_stiffnesses_against_moving_that_atom_alone_eV_per_Å2": {"V": [11.5, 11.5, 11.5], "Al in the pure crystal": [10.1, 10.1, 10.1]}}, "HSE06": {"mean_conductivity_at_300_K_W_per_m_K": {"pure": 99.6, "1e17 per cm³": 99.5, "1e18 per cm³": 98.4, "1e19 per cm³": 89.6, "1e20 per cm³": 56.1, "1e21 per cm³": 22.3}, "defects_per_cm3_that_lower_it_by": {"a tenth": 1e+19, "half": 1.4e+20}, "with_1e20_defects_per_cm3": {"fall_at_300_K_percent": 44, "added_thermal_resistivity_at_300_K_m_K_per_kW": 7.8, "conductivity_at_300_K_with_part_of_the_scattering_W_per_m_K": {"the change of mass alone": 81.0, "the change of the bonds alone": 63.7}, "other_conductivities_W_per_m_K": {"at 200 K": {"pure": 173, "with_defects": 80.2}, "at 400 K": {"pure": 68.3, "with_defects": 43.5}, "at 600 K": {"pure": 40.2, "with_defects": 29.7}, "with boundaries that limit free paths to 20 nm, at 300 K": {"pure": 9.58, "with_defects": 8.13}, "with boundaries that limit free paths to 100 nm, at 300 K": {"pure": 27.6, "with_defects": 19.2}, "with boundaries that limit free paths to 1000 nm, at 300 K": {"pure": 68.2, "with_defects": 38.4}}, "below_which_half_of_the_heat_is_carried_by_relaxation_times_at_300_K": {"frequency_THz": {"pure": 2.5}, "free_path_nm": {"pure": 360}}, "mean_scattering_rates_of_phonons_at_300_K_per_ns": {"0.5 THz": {"by_the_defects": 0.014, "by_their_mass_alone": 0.0016, "by_their_bonds_alone": 0.012, "in_the_pure_crystal": 1.1}, "1 THz": {"by_the_defects": 0.25, "by_their_mass_alone": 0.031, "by_their_bonds_alone": 0.21, "in_the_pure_crystal": 3.3}, "1.5 THz": {"by_the_defects": 1.5, "by_their_mass_alone": 0.21, "by_their_bonds_alone": 1.3, "in_the_pure_crystal": 4.5}, "2 THz": {"by_the_defects": 8.4, "by_their_mass_alone": 1.2, "by_their_bonds_alone": 5.3, "in_the_pure_crystal": 7.2}, "3 THz": {"by_the_defects": 44, "by_their_mass_alone": 9.2, "by_their_bonds_alone": 28, "in_the_pure_crystal": 19}, "4 THz": {"by_the_defects": 27, "by_their_mass_alone": 5.8, "by_their_bonds_alone": 19, "in_the_pure_crystal": 46}}}, "lowest_resonance": "none up to 4.5 THz, below which over 90% of the pure crystal's heat is carried", "the_guest's_neighbours": [{"to": "4 As", "distance_Å": 2.48, "stretching_constant_eV_per_Å2": 6.8}], "Al's_neighbours_in_the_pure_crystal": [{"to": "4 As", "distance_Å": 2.46, "stretching_constant_eV_per_Å2": 5.9}], "principal_stiffnesses_against_moving_that_atom_alone_eV_per_Å2": {"V": [11.4, 11.4, 11.4], "Al in the pure crystal": [10.2, 10.2, 10.2]}}, "PBEsol": {"mean_conductivity_at_300_K_W_per_m_K": {"pure": 70.6, "1e17 per cm³": 70.6, "1e18 per cm³": 70.1, "1e19 per cm³": 65.7, "1e20 per cm³": 45.0, "1e21 per cm³": 18.9}, "defects_per_cm3_that_lower_it_by": {"a tenth": 1.5e+19, "half": 2.1e+20}, "with_1e20_defects_per_cm3": {"fall_at_300_K_percent": 36, "added_thermal_resistivity_at_300_K_m_K_per_kW": 8.1, "conductivity_at_300_K_with_part_of_the_scattering_W_per_m_K": {"the change of mass alone": 62.0, "the change of the bonds alone": 48.8}, "other_conductivities_W_per_m_K": {"at 200 K": {"pure": 122, "with_defects": 65.4}, "at 400 K": {"pure": 48.3, "with_defects": 34.2}, "at 600 K": {"pure": 28.2, "with_defects": 22.6}, "with boundaries that limit free paths to 20 nm, at 300 K": {"pure": 8.2, "with_defects": 6.9}, "with boundaries that limit free paths to 100 nm, at 300 K": {"pure": 21.5, "with_defects": 15.3}, "with boundaries that limit free paths to 1000 nm, at 300 K": {"pure": 47.8, "with_defects": 30.0}}, "below_which_half_of_the_heat_is_carried_by_relaxation_times_at_300_K": {"frequency_THz": {"pure": 2.1}, "free_path_nm": {"pure": 310}}, "mean_scattering_rates_of_phonons_at_300_K_per_ns": {"0.5 THz": {"by_the_defects": 0.02, "by_their_mass_alone": 0.0021, "by_their_bonds_alone": 0.018, "in_the_pure_crystal": 1.4}, "1 THz": {"by_the_defects": 0.38, "by_their_mass_alone": 0.041, "by_their_bonds_alone": 0.35, "in_the_pure_crystal": 3.4}, "1.5 THz": {"by_the_defects": 2.6, "by_their_mass_alone": 0.31, "by_their_bonds_alone": 2.3, "in_the_pure_crystal": 5.1}, "2 THz": {"by_the_defects": 18, "by_their_mass_alone": 2.4, "by_their_bonds_alone": 12, "in_the_pure_crystal": 14}, "3 THz": {"by_the_defects": 38, "by_their_mass_alone": 7.0, "by_their_bonds_alone": 30, "in_the_pure_crystal": 35}, "4 THz": {"by_the_defects": 33, "by_their_mass_alone": 5.3, "by_their_bonds_alone": 28, "in_the_pure_crystal": 43}}}, "lowest_resonance": "none up to 4.4 THz, below which over 90% of the pure crystal's heat is carried", "the_guest's_neighbours": [{"to": "4 As", "distance_Å": 2.44, "stretching_constant_eV_per_Å2": 6.9}], "Al's_neighbours_in_the_pure_crystal": [{"to": "4 As", "distance_Å": 2.46, "stretching_constant_eV_per_Å2": 5.8}], "principal_stiffnesses_against_moving_that_atom_alone_eV_per_Å2": {"V": [11.5, 11.5, 11.5], "Al in the pure crystal": [9.6, 9.6, 9.6]}}}, "agreement": "At 300 K, 1e20 of these defects per cm³ lower the mean conductivity by 43% in r²SCAN, 44% in HSE06 and 36% in PBEsol. So the methods agree closely on the added resistivity, whose largest value is 1.07 times the smallest. Beside that of the Al that it replaces, the guest's mean stiffness is 14% higher in r²SCAN, 12% higher in HSE06 and 19% higher in PBEsol. In every method the change of the bonds alone scatters more than that of mass. None of them has a resonance in the range that was searched.", "structure": {"host": {"cell_in_Å": {"r²SCAN": {"a": 5.677}, "HSE06": {"a": 5.676}, "PBEsol": {"a": 5.682}}, "sites_in_r²SCAN": [["Al", "4a", 0.0, 0.0, 0.0], ["As", "4c", 0.25, 0.25, 0.25]], "starting_structure": "a measured one from the Crystallography Open Database"}, "the_guest's_place_in_r²SCAN_as_fractions_of_the_cell": [0.001, 0.001, 0.999], "nearby_atoms_in_r²SCAN_in_Å_from_the_guest_with_x_along_a_and_y_in_the_plane_of_a_and_b": [["V", 0.0, 0.0, 0.0], ["As", 1.43, 1.43, 1.43], ["As", -1.43, -1.43, 1.43], ["As", -1.43, 1.43, -1.43], ["As", 1.43, -1.43, -1.43], ["Al", 2.84, 2.84, 0.0], ["Al", -2.85, 0.0, -2.84], ["Al", 0.0, 2.84, -2.84], ["Al", 2.84, 0.0, 2.85], ["Al", 2.84, -2.85, 0.0], ["Al", 0.0, -2.85, -2.84], ["Al", 2.84, 0.0, -2.84], ["Al", -2.85, 2.84, 0.0], ["Al", 0.0, 2.84, 2.85], ["Al", -2.85, -2.85, 0.0], ["Al", 0.0, -2.85, 2.85], ["Al", -2.85, 0.0, 2.85]]}, "notes": {"on all the methods": ["These values are for this defect alone, spread at random, with no clusters or precipitates. The higher concentrations may be far more than the crystal can dissolve.", "Scattering by the defect's spin, or by its hopping between equivalent distortions, is left out.", "Spin–orbit coupling is left out.", "In r²SCAN, the added resistivity at 1e20 per cm³ changes by 0.73% without the finest mesh of wavevectors, by relaxation times, and by 1.5% if the second neighbours' own force constants come from the strain alone.", "The pure crystal's own force constants and scattering rates were calculated once beforehand, in 100 core-hours, which the runs below leave out."]}, "run_times": ["r²SCAN relaxation in VASP, 2 runs (64 to 216 atoms): 764 to 1,337 s each on 32 vCPUs (AMD EPYC).", "r²SCAN relaxation in VASP (64 atoms): 125 s on 16 vCPUs (AMD EPYC).", "r²SCAN force constants in VASP (64 atoms): 1,732 s on 16 vCPUs (Intel Xeon).", "the change in the force constants, and the supercell's stability, 4 runs: 2 s each on 4 vCPUs (AMD EPYC, Intel Xeon).", "r²SCAN force constants in VASP, 2 runs (216 atoms): 2,220 to 2,743 s each on 32 vCPUs (Intel Xeon).", "the T-matrix, and the Boltzmann equation in phono3py, 3 runs: 452 to 496 s each on 16 vCPUs (AMD EPYC, Intel Xeon).", "the scattering's phase shifts, for any resonances, 3 runs: 100 to 109 s each on 16 vCPUs (AMD EPYC).", "HSE06 relaxation in VASP (64 atoms): 866 s on 16 vCPUs (AMD EPYC).", "HSE06 single point, with the orbitals' phases, in VASP (64 atoms): 371 s on 16 vCPUs (AMD EPYC).", "HSE06 force constants in VASP, 2 runs (64 atoms): 1,793 to 2,151 s each on 16 vCPUs (AMD EPYC).", "PBEsol relaxation in VASP (64 atoms): 160 s on 16 vCPUs (AMD EPYC).", "PBEsol force constants in VASP (64 atoms): 288 s on 16 vCPUs (AMD EPYC)."]}